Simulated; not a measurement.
{"formula": "Ba2Pt4Sn3Ge", "space_group": "P-4m2", "property": "relaxed structure and formation energy", "method": {"name": "r²SCAN", "program": "our DFT code", "known_error": "On alloys and other crystals with few anions or none in our tests, it missed measured formation enthalpies by 0.05 eV per atom and volumes by 1.5% on average. Its competing phases and elements may have used any of our builds. Put on one zero, their energies agreed within 0.13 meV per atom in nine of ten, but about one magnetic run in fifty ended in another state."}, "notes": ["A learned potential took the relaxation's first steps, and DFT finished it. No distortion of lower symmetry was looked for, except any that an order of spins or orbitals brings, so the crystal may be unstable against one.", "The values with spin–orbit coupling rest on a further run, with no atom moved. All the others leave it out. In our tests on six compounds, our DFT code and VASP differed by 0.01 eV per atom on average in the coupling's effect on the formation energy.", "The hull is built from a list of measured and predicted phases of these elements, in the same method. Most of those were relaxed by a learned potential and then loosely by DFT, which in a few left the potential's cell as it was.", "In our tests the cohesive energies of 22 transition metals missed by 0.4 eV per atom on average, and a compound carries its elements' errors in proportion.", "The states at the Fermi level are averaged over about 0.1 eV.", "A label such as Pt1 counts that element's sites, in the structure's order.", "The formation energy is relative to bcc Ba, fcc Pt, grey Sn and diamond Ge.", "Our list of phases has no other structure of this formula, so none was compared.", "r²SCAN puts grey tin, the reference for Sn, about 0.1 eV per atom too far below white tin, the metal (against the real difference in Mehl et al., arXiv:2010.07168). So a metal's formation energy can be about 0.1 eV too high for each Sn atom, as our fit to measured intermetallics also finds, with a wide scatter. That changes its energy above the hull only where elemental Sn is a competing phase."], "values": {"formation_energy_eV_per_atom": -0.823, "energy_above_hull_meV_per_atom": 42, "cohesive_energy_eV_per_atom": 4.87, "band_gap_eV": 0.0, "states_at_fermi_level_per_eV_per_atom": 0.47, "unenhanced_sommerfeld_coefficient_mJ_per_K2_per_mol_of_atoms": 1.11, "density_g_per_cm3": 10.47, "volume_Å3_per_atom": 23.54, "magnetic_order": "none", "formation_energy_with_spin_orbit_eV_per_atom": -0.793, "band_gap_with_spin_orbit_eV": 0.0, "states_at_fermi_level_with_spin_orbit_per_eV_per_atom": 0.47, "dimensions_of_bonding": 3, "is_polar": false, "nearest_neighbours_Å": {"Pt–Ge": 2.66, "Pt–Sn": 2.66, "Ba–Sn": 3.52}, "neighbours": {"Ba": "6 Sn (2 at 3.52 and 4 at 3.61 Å), 2 Ge at 3.52 Å and 9 Pt (4 at 3.57, 4 at 3.61 and 1 at 3.84 Å) [1 more Sn at 3.99 Å]", "Pt1 and Pt2": "4 Sn at 2.70 Å, 4 Pt at 3.34 Å and 4 Ba at 3.57 Å", "Pt3": "3 Sn (2 at 2.66 and 1 at 2.75 Å), 2 Ge at 2.66 Å and 5 Ba (4 at 3.61 and 1 at 3.84 Å)", "Sn1": "4 Pt at 2.66 Å, 4 Ge at 3.34 Å and 4 Ba at 3.52 Å", "Sn2": "5 Pt (4 at 2.70 and 1 at 2.75 Å) and 4 Ba at 3.61 Å [1 more Ba at 3.99 Å]", "Ge": "4 Pt at 2.66 Å, 4 Sn at 3.34 Å and 4 Ba at 3.52 Å"}, "lowest_mixture_of_other_formulas": [{"formula": "BaPt2Sn2", "space_group": "P2_1/m", "share_of_atoms": 0.75, "formation_energy_eV_per_atom": -0.869, "structure_is_from": "OQMD"}, {"formula": "BaPt2Ge2", "space_group": "C2/c", "share_of_atoms": 0.25, "formation_energy_eV_per_atom": -0.85, "structure_is_from": "OQMD"}], "energy_above_that_mixture_meV_per_atom": 42}, "structure": {"cell": {"a": 4.718, "c": 10.574}, "sites": [["Ba", "2g", 0, 0.5, 0.2534], ["Pt", "1a", 0, 0, 0], ["Pt", "1b", 0.5, 0.5, 0], ["Pt", "2g", 0, 0.5, 0.6164], ["Sn", "1c", 0.5, 0.5, 0.5], ["Sn", "2g", 0, 0.5, 0.8765], ["Ge", "1d", 0, 0, 0.5]], "relaxed_in": "r²SCAN", "before_relaxation": {"source": "a calculated one from the Alexandria database", "space_group": "P-4m2", "cell": {"a": 4.739, "c": 10.749}, "sites": [["Ba", "2g", 0, 0.5, 0.2532], ["Pt", "1a", 0, 0, 0], ["Pt", "1b", 0.5, 0.5, 0], ["Pt", "2g", 0, 0.5, 0.6192], ["Sn", "1c", 0.5, 0.5, 0.5], ["Sn", "2g", 0, 0.5, 0.8764], ["Ge", "1d", 0, 0, 0.5]]}}, "notes_on_the_results": {"notes": ["No lower state came from starting with parallel spins."]}, "run_times": {"relaxation_and_ground_state": ["The learned potential PET-MAD, first guess at the structure, which DFT may not use (10 atoms): 17 s on 4 vCPUs (AMD EPYC).", "Our DFT code, r²SCAN single point, 5 runs (10 atoms): from 13 s (128 k-points, light settings) to 29 s (384 k-points) on 4 vCPUs (AMD EPYC), summing to 1.8 min.", "Our DFT code, r²SCAN relaxation (10 atoms, 192 k-points, 5 steps): 9 s on 16 vCPUs (Intel Xeon).", "Our DFT code, r²SCAN single point with band energies (10 atoms, 196 k-points, bands at 121 k-points): 20 s on 16 vCPUs (AMD EPYC).", "Our DFT code, r²SCAN single point with density of states (10 atoms, 72 k-points, 576-point k-mesh for the density of states): 35 s on 4 vCPUs (AMD EPYC).", "Our DFT code, r²SCAN+SOC single point with density of states (10 atoms, 72 k-points, 576-point k-mesh for the density of states): 45 s on 16 vCPUs (AMD EPYC).", "Together these used 30 vCPU-minutes."]}}